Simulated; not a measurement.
{"material": "amorphous Nb₀.₇Ga₀.₃O₂.₂ on 4H-SiC", "family": "amorphous insulators on GaN and silicon carbide", "design": {"channel": "4H-SiC", "host": "Nb", "guest": "Ga", "share": 0.3, "nitrogen": 0}, "what": "one cell of amorphous Nb₀.₇Ga₀.₃O₂.₂", "formula": "Ga9Nb21O66", "method": "Quenched from the melt with the learned potential PET-MAD, which also gave the vibrations, and relaxed with its cell in r²SCAN (our DFT code). The gap with vibrations is from one snapshot, so its difference from the gap at rest is noisy. A gap is at Γ. It passes over one filled level for every 20 anions, and up to as many empty ones that are spread over fewer than ten atoms. The number of empty levels that are passed over is 0 in r²SCAN, 0 in HSE06, and in dielectric-dependent PBE0 0 at rest and 3 in the snapshot. So those four gaps may not all end on the same level. With no empty level passed over in each, and the same filled ones, the gaps would be 3.27, 4.34, 5.25 and 4.96 eV. Our DFT code is version 0.2.0, and VASP is version 6.6.1, in our patched build r10. PET-MAD gives forces in two ways, as the gradient of its energy and by a quicker direct prediction, which needn't agree with it. This cell was quenched with the gradient, and the glasses in the method's own check against measurements with the direct forces. The optical permittivity is from r²SCAN in VASP.", "check_against_measurements": {"summary": "Barriers for holes were compared with 18 photoemission values from three groups, mostly of simple oxides on GaN. A change of insulator within one group's values was 0.63 eV off, against 1.03 eV for predicting no change, but among the metal oxides alone it was hardly better than predicting no change. Barriers for electrons failed the same check (1.6 eV off, no better than no change), and oxynitrides, the interface's own dipole and the other properties are unchecked.", "properties": {"barrier for holes": {"bar": "missed, with an error in a change of 0.63 eV, where 0.5 was allowed and predicting no change gives 1.03", "least_change_taken_as_resolved": "0.65 eV"}}, "failed": {"barrier for electrons": "an error in a change of 1.63 eV, against a bar of 0.50 and 1.60 for predicting no change"}}, "known_limit": "Against 12 measured cases on GaN and SiC, ten of this method's conduction edges were within about 0.8 eV, as often high as low. MgO's was about 3 eV too low, and that of an oxide of Al and Ti 1.5 eV too high. So a change in the barrier for electrons between insulators was no better than predicting none.", "caveats": ["By our own rule, a cell is partly crystallised if its cations' strongest Bragg peak is over half a perfect crystal's. Glassy ones have 0.15 to 0.4 of it, and some lie between.", "The hybrid's gaps of these glasses can miss those of real films by about 2 eV either way. Silica's is 9.9 eV against a measured 8.9 (Afanas'ev and Stesmans, 2000), and MgO's barriers on GaN are 2.3 eV for holes and 0.1 for electrons, against a measured 1.2 and 2.8 (Supardan and colleagues, 2019)."], "quench_ps": 13.8, "partly_crystallised": false, "density_g_cm3": 4.104, "optical_permittivity_zz": 3.768, "gap_ev": {"r2scan": 3.273, "hse06": 4.337, "dielectric_dependent_pbe0": 5.247, "dielectric_dependent_pbe0_with_vibrations": null}, "cations": {"Ga": {"anions_around": 4.222, "median_bond_angstrom": 1.863}, "Nb": {"anions_around": 5.524, "median_bond_angstrom": 1.958}}, "largest_force_left_ev_angstrom": 0.047, "structure_from_learned_potential": {"lattice_angstrom": [[11.487, 0.0, 0.0], [0.0, 11.487, 0.0], [0.0, 0.0, 11.487]], "sites_fractional": [["O", 0.6653, 0.8266, 0.2602], ["Nb", 0.2993, 0.7716, 0.44], ["O", 0.816, 0.3279, 0.8484], ["O", 0.9847, 0.3286, 0.4386], ["Nb", 0.1635, 0.7884, 0.7583], ["Nb", 0.5755, 0.0619, 0.8148], ["O", 0.0076, 0.7399, 0.7594], ["O", 0.3883, 0.3767, 0.8423], ["O", 0.1165, 0.5014, 0.4997], ["O", 0.0881, 0.0832, 0.4039], ["Nb", 0.1698, 0.0236, 0.0142], ["O", 0.833, 0.1749, 0.0569], ["Nb", 0.2308, 0.0782, 0.475], ["O", 0.8077, 0.1291, 0.4541], ["O", 0.7522, 0.8381, 0.5546], ["Ga", 0.9581, 0.1655, 0.4418], ["Nb", 0.8074, 0.1765, 0.9026], ["O", 0.9902, 0.4254, 0.7019], ["Nb", 0.6689, 0.6444, 0.8056], ["O", 0.773, 0.7734, 0.7925], ["O", 0.215, 0.4379, 0.6813], ["Ga", 0.8302, 0.3993, 0.7087], ["O", 0.4933, 0.9722, 0.9187], ["O", 0.7316, 0.5797, 0.9658], ["O", 0.5756, 0.6945, 0.6803], ["O", 0.9398, 0.5232, 0.3453], ["O", 0.8474, 0.9802, 0.245], ["O", 0.9361, 0.7598, 0.3396], ["O", 0.4072, 0.7569, 0.315], ["O", 0.9502, 0.9519, 0.6675], ["Ga", 0.3938, 0.8501, 0.9363], ["O", 0.1719, 0.6908, 0.3809], ["O", 0.5454, 0.4157, 0.0306], ["O", 0.5256, 0.6225, 0.894], ["O", 0.3718, 0.1731, 0.5752], ["O", 0.1415, 0.407, 0.2298], ["O", 0.9017, 0.4426, 0.1365], ["O", 0.4473, 0.8326, 0.533], ["O", 0.2547, 0.885, 0.0026], ["Nb", 0.6008, 0.9007, 0.5495], ["Ga", 0.3793, 0.1246, 0.202], ["Ga", 0.2788, 0.5026, 0.5364], ["O", 0.3632, 0.1213, 0.3699], ["O", 0.9576, 0.2177, 0.2537], ["O", 0.9776, 0.5682, 0.9237], ["Nb", 0.514, 0.8226, 0.2066], ["O", 0.7429, 0.5298, 0.7273], ["Nb", 0.3398, 0.2862, 0.7076], ["Nb", 0.9904, 0.3811, 0.2666], ["O", 0.4226, 0.1941, 0.056], ["O", 0.4617, 0.7658, 0.0548], ["O", 0.6016, 0.0351, 0.4751], ["O", 0.2577, 0.9235, 0.4153], ["O", 0.6441, 0.1547, 0.6744], ["O", 0.4647, 0.9751, 0.1981], ["Nb", 0.8822, 0.8119, 0.6678], ["Ga", 0.3024, 0.4307, 0.2348], ["O", 0.4025, 0.3847, 0.5873], ["O", 0.7303, 0.0312, 0.8602], ["O", 0.1794, 0.2388, 0.7101], ["Ga", 0.4255, 0.7325, 0.6674], ["O", 0.2098, 0.2731, 0.4792], ["O", 0.194, 0.7903, 0.6044], ["O", 0.2345, 0.0908, 0.1438], ["O", 0.5683, 0.9396, 0.701], ["O", 0.3501, 0.8025, 0.7879], ["Ga", 0.8302, 0.8276, 0.2376], ["O", 0.1894, 0.0301, 0.6232], ["O", 0.1989, 0.6365, 0.8275], ["O", 0.3424, 0.4505, 0.3922], ["O", 0.8668, 0.7174, 0.1206], ["O", 0.5772, 0.6296, 0.1764], ["O", 0.947, 0.1281, 0.8297], ["Nb", 0.0105, 0.6467, 0.4228], ["O", 0.5617, 0.2748, 0.4364], ["Nb", 0.0908, 0.3415, 0.5781], ["O", 0.1222, 0.9372, 0.8215], ["Nb", 0.0844, 0.0897, 0.7465], ["O", 0.6253, 0.2105, 0.9113], ["O", 0.1732, 0.1308, 0.8894], ["O", 0.154, 0.4046, 0.9243], ["O", 0.4384, 0.1749, 0.7994], ["Nb", 0.6854, 0.2034, 0.5288], ["Nb", 0.399, 0.284, 0.4335], ["Nb", 0.4842, 0.2879, 0.948], ["Nb", 0.104, 0.501, 0.8236], ["O", 0.7686, 0.3321, 0.5795], ["Ga", 0.9175, 0.0876, 0.1629], ["O", 0.3525, 0.529, 0.1218], ["O", 0.0199, 0.0105, 0.0657], ["O", 0.3807, 0.2906, 0.2567], ["O", 0.9378, 0.6886, 0.5602], ["Nb", 0.8697, 0.5782, 0.0425], ["O", 0.3497, 0.6424, 0.5558], ["Nb", 0.496, 0.5756, 0.0569], ["O", 0.0071, 0.1905, 0.6064]]}, "structure_after_r2scan": {"lattice_angstrom": [[11.548, 0.178, 0.159], [0.178, 11.342, 0.017], [0.159, 0.017, 11.232]], "sites_fractional": [["O", 0.6495, 0.8211, 0.3266], ["Nb", 0.2913, 0.7739, 0.441], ["O", 0.8164, 0.3149, 0.841], ["O", 0.9915, 0.3333, 0.4381], ["Nb", 0.1648, 0.7893, 0.7593], ["Nb", 0.5776, 0.0472, 0.7907], ["O", 0.0144, 0.7291, 0.7582], ["O", 0.3793, 0.3724, 0.8535], ["O", 0.1204, 0.5093, 0.5018], ["O", 0.096, 0.092, 0.4111], ["Nb", 0.169, 0.0132, 0.0252], ["O", 0.8179, 0.1637, 0.0574], ["Nb", 0.2386, 0.0836, 0.4803], ["O", 0.8195, 0.1294, 0.4468], ["O", 0.7635, 0.8548, 0.5538], ["Ga", 0.9649, 0.1706, 0.461], ["Nb", 0.7986, 0.164, 0.8994], ["O", 0.9861, 0.4375, 0.7043], ["Nb", 0.6654, 0.6453, 0.8021], ["O", 0.7743, 0.7685, 0.7973], ["O", 0.212, 0.446, 0.6852], ["Ga", 0.8319, 0.3936, 0.7022], ["O", 0.5007, 0.9565, 0.9024], ["O", 0.7079, 0.5792, 0.9754], ["O", 0.5833, 0.696, 0.6703], ["O", 0.9453, 0.5318, 0.3407], ["O", 0.8096, 0.9818, 0.2353], ["O", 0.9396, 0.7751, 0.3457], ["O", 0.3947, 0.742, 0.3039], ["O", 0.963, 0.9463, 0.6682], ["Ga", 0.399, 0.84, 0.9336], ["O", 0.1717, 0.6941, 0.3722], ["O", 0.5519, 0.4055, 0.0254], ["O", 0.5158, 0.6243, 0.8869], ["O", 0.3738, 0.1737, 0.5751], ["O", 0.1434, 0.411, 0.2217], ["O", 0.889, 0.4419, 0.142], ["O", 0.4538, 0.8383, 0.511], ["O", 0.261, 0.8755, 0.0094], ["Nb", 0.6152, 0.8985, 0.4998], ["Ga", 0.3816, 0.1145, 0.2035], ["Ga", 0.2837, 0.51, 0.5416], ["O", 0.3733, 0.1196, 0.3718], ["O", 0.9619, 0.2194, 0.2398], ["O", 0.9584, 0.5838, 0.9374], ["Nb", 0.514, 0.8059, 0.2178], ["O", 0.7406, 0.5241, 0.73], ["Nb", 0.3388, 0.2884, 0.7132], ["Nb", 0.9938, 0.3785, 0.2631], ["O", 0.4317, 0.1797, 0.059], ["O", 0.4729, 0.7621, 0.0568], ["O", 0.6134, 0.0464, 0.4525], ["O", 0.2601, 0.9293, 0.4087], ["O", 0.6393, 0.1629, 0.6588], ["O", 0.4673, 0.9612, 0.2046], ["Nb", 0.8842, 0.8135, 0.6706], ["Ga", 0.3021, 0.4361, 0.2314], ["O", 0.403, 0.3878, 0.5902], ["O", 0.7348, 0.0206, 0.8321], ["O", 0.1788, 0.2453, 0.7183], ["Ga", 0.4378, 0.7504, 0.6538], ["O", 0.2133, 0.277, 0.4828], ["O", 0.1912, 0.7934, 0.5969], ["O", 0.2368, 0.0843, 0.1499], ["O", 0.5674, 0.9419, 0.6661], ["O", 0.349, 0.8044, 0.7801], ["Ga", 0.8135, 0.8292, 0.2636], ["O", 0.198, 0.0299, 0.6322], ["O", 0.1993, 0.6405, 0.8388], ["O", 0.3422, 0.4552, 0.3911], ["O", 0.8339, 0.7158, 0.1426], ["O", 0.5889, 0.6336, 0.1827], ["O", 0.9493, 0.1135, 0.8411], ["Nb", 0.013, 0.6507, 0.4209], ["O", 0.5643, 0.2846, 0.4242], ["Nb", 0.0952, 0.3522, 0.5835], ["O", 0.1208, 0.9328, 0.8354], ["Nb", 0.0894, 0.0931, 0.7579], ["O", 0.6244, 0.1979, 0.8998], ["O", 0.1752, 0.1279, 0.8998], ["O", 0.1299, 0.4139, 0.9269], ["O", 0.4391, 0.1717, 0.7954], ["Nb", 0.6893, 0.2099, 0.5139], ["Nb", 0.4027, 0.2874, 0.4308], ["Nb", 0.4857, 0.2783, 0.9476], ["Nb", 0.0872, 0.5204, 0.8298], ["O", 0.773, 0.3365, 0.567], ["Ga", 0.9055, 0.0832, 0.169], ["O", 0.3715, 0.5324, 0.1222], ["O", 0.0205, 0.9994, 0.0843], ["O", 0.3759, 0.29, 0.2552], ["O", 0.9327, 0.6842, 0.5634], ["Nb", 0.8462, 0.5801, 0.0565], ["O", 0.3565, 0.6487, 0.5548], ["Nb", 0.5155, 0.573, 0.0541], ["O", 0.0067, 0.2008, 0.6204]]}, "notes_on_the_results": {"why_null": "Values of dielectric_dependent_pbe0_with_vibrations that aren't known to be sound are left out."}, "run_times": ["r²SCAN and HSE06 on the channel's crystal in our DFT code (8 atoms): 8 s on 16 vCPUs (Intel Xeon).", "melt and quench of the insulator on the channel with PET-MAD, 10 runs (276 atoms): 643 to 1,804 s each on 16 vCPUs (AMD EPYC, Intel Xeon).", "r²SCAN relaxation of the stack in our DFT code, 10 runs (372 atoms): 258 to 443 s each on 16 vCPUs (AMD EPYC, Intel Xeon).", "melt, quench and vibrations of the glass with PET-MAD, on its energy's gradient, 6 runs (96 atoms): 2,752 to 3,851 s each on 4 vCPUs (AMD EPYC).", "r²SCAN relaxation of the glass in our DFT code, 6 runs (96 atoms): 265 to 511 s each on 16 vCPUs (AMD EPYC, Intel Xeon).", "levels of the glass in our DFT code, once with HSE06 and twice with dielectric-dependent PBE0, 6 runs (96 atoms): 219 to 390 s each on 16 vCPUs (AMD EPYC, Intel Xeon)."]}